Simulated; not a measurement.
{"formula": "Rb2Ag4S3", "space_group": "C2/m", "property": "point defect", "of": {"defect": "F on S's site", "site": ["S", "4i", 0.3614, 0, 0.4596]}, "method": {"name": "r²SCAN supercell at one k-point, searched from several starting structures in PBEsol, corrected for its size, and set against HSE06's band edges", "program": "VASP 6.6.1, with our DFT code for the band edges and the permittivity, and pydefect 0.10.1 for the correction"}, "notes": ["F₂ is taken as no richer than at 1000 K and 1 bar, and all else is at 0 K.", "The remaining notes are on the crystal's structure and ground state.", "r²SCAN puts Cu's and Ag's filled d levels too high, so such a compound's gap is typically 0.6 to 1.1 eV too narrow, and can close."], "caution": "Some of these results are doubtful; see the notes after them.", "values": {"host_band_gap_eV": 0.94, "stable_charges": [1, -1], "further_charges_may_be_stable": true, "transition_levels": [{"charges": "+1/-1", "above_valence_band_eV": 0.83, "below_conduction_band_eV": 0.11}], "formation_energy_with_fermi_level_at_valence_band_top_eV": {"+1": 0.64, "-1": 2.3}, "formation_energy_with_fermi_level_in_mid_gap_eV": 1.11, "growth_for_these_energies": {"favours_the_defect": "most", "chemical_potentials_from_elements_at_0_K_eV": {"F": -3.92, "S": -0.6}, "in_equilibrium_with": ["elemental Ag", "solid RbAgS from Alexandria", "solid RbF from the Materials Project"]}}, "structure": {"cell": {"a": 18.093, "b": 4.3, "c": 11.851, "beta": 108.39}, "sites": [["Rb", "4i", 0.1688, 0, 0.3407], ["Rb", "4i", 0.3113, 0, 0.1581], ["Ag", "4i", 0.0841, 0, 0.5833], ["Ag", "4i", 0.0873, 0, 0.0079], ["Ag", "4i", 0.4813, 0, 0.8688], ["Ag", "4i", 0.4882, 0, 0.6258], ["S", "4i", 0.0324, 0, 0.7742], ["S", "4i", 0.347, 0, 0.8929], ["S", "4i", 0.3614, 0, 0.4596]], "relaxed_in": "r²SCAN", "starting_structure": "a calculated one from the Materials Project"}, "ground_state": {"method": "r²SCAN", "program": "our DFT code", "energy_above_hull_meV_per_atom": 1, "magnetic_order": "none"}, "notes_on_the_results": {"notes": ["Charges from +1 to −1 were calculated, in a supercell of 54 atoms whose images lie 11.1 Å apart. There, at one mean-value k-point, away from Γ, VASP relaxed 15 defect structures with PBEsol, and then, with r²SCAN, the best at each charge that the defect held. A relaxation stops, often at its first step in the second functional, once it is predicted to gain under 4 meV more in the first or 8 meV in the second, and that gain is counted. One that runs out of steps may have up to 50 meV left. The size correction (after Kumagai and Oba) uses a static permittivity of 8 to 22 by axis, from our DFT code's perturbation theory with r²SCAN. That functional gives this crystal a direct gap of only 0.44 eV, so the permittivity is a rough one, from a coarse k-mesh that avoids the points of high symmetry. Of two sites it is on the one that is lowest at a charge of +1, by 0.48 eV in PBEsol. Its other charges were started only there, and on another site its levels may differ.", "Aligned by the mean electrostatic potential, HSE06's valence-band top lies 0.42 eV below r²SCAN's, and its conduction-band bottom 0.10 eV above r²SCAN's, whose gap is 0.42 eV with the supercell's settings. Unless it is said below, a deep level stays put while those edges move, so its depth changes by that edge's shift.", "The level (+1/−1) takes more than one electron at once, but there the charge 0 lies 0.08 eV higher by a hydrogen-like estimate, so near that a negative U isn't shown.", "At a charge of +1, it has 1 Ag at 2.13 Å and 3 Rb at 2.75 Å, where S had 4 Ag at 2.48 to 3.19 Å and 4 Rb at 3.32 to 3.40 Å (of which 1 Rb is now 4.25 Å away and 3 Ag are now 3.59 to 4.05 Å away), and lies 0.8 Å off the site, and 5 Ag atoms have moved 0.7 to 0.9 Å off their sites. At a charge of −1, it has 1 Ag at 2.20 Å and 3 Rb at 2.63 Å, where S had 4 Ag at 2.48 to 3.19 Å and 4 Rb at 3.32 to 3.40 Å (of which 1 Rb is now 4.60 Å away and 3 Ag are now 4.04 to 4.80 Å away), and lies 1.6 Å off the site, and one Ag atom has moved 1.6 Å towards the defect's site.", "These energies put the crystal 1 meV per atom above its competing phases of other formulas, which is within the functional's error, so it is taken as level with them, which narrows the chemical potentials' range or fixes them.", "It didn't settle on every site, so a lower one may have been missed.", "The level (+1/−1) lies so near the conduction-band bottom that the charge −1 may not be stable. Only the nearest neighbours are listed, so longer bonds may be left out."], "on_the_method": {"known_error": "Twenty donors' levels were 0.15 eV from measured ones on average, but the seven deeper than 0.1 eV were 0.4 off and the worst 1.4; formation energies were 0.5 eV off for Schottky and Frenkel pairs, nearly all in halides, and a like calculation of neutral oxygen vacancies was 0.8 eV off."}}, "run_times": {"this_property": ["Our DFT code, r²SCAN single point (18 atoms, 24 k-points): 15 s on 4 vCPUs (AMD EPYC).", "Our DFT code, HSE06 single point, 2 runs (18 atoms, 60 k-points): 3.3 to 4.1 min each on 32 vCPUs (AMD EPYC).", "Our DFT code, r²SCAN single point with band energies (18 atoms, 60 k-points, bands at 4 k-points): 25 s on 4 vCPUs (AMD EPYC).", "Our DFT code, r²SCAN DFPT permittivity and Born charges with their ground state (18 atoms, 25 k-points): 4.7 min on 16 vCPUs (AMD EPYC).", "Our DFT code, r²SCAN DFPT Γ-point phonons with their ground state (18 atoms, 25 k-points): 23 min on 16 vCPUs (AMD EPYC).", "pydefect, finite-size charge corrections, 14 runs: 2 to 3 s each on 4 vCPUs (AMD EPYC), summing to 39 s.", "Its runs, timed or not, include those on the perfect crystal, and any on an element, but not those behind its hull of competing phases."]}}